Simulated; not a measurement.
{"formula": "NiO2", "space_group": "R-3m", "property": "infrared spectrum", "method": {"name": "r²SCAN+U+rVV10 (U = 2.4 eV on Ni), from the harmonic vibrations at Γ and the Born charges, with the response to a field in r²SCAN+U (U = 2.4 eV on Ni)", "program": "dft", "known_error": "In our tests of r²SCAN on 200 measured infrared and Raman lines of 41 crystals, half of the frequencies were within 1.6% and nine in ten within 7%, soft ones worst, but no intensity was compared with a measurement."}, "notes": ["By symmetry, the optical modes are A1g + Eg, seen in Raman spectra alone; and A2u + Eu, seen in infrared spectra alone.", "Only a few kinds of bond are examined in naming a mode's motion, so it may also stretch others.", "The lines are at their harmonic, transverse frequencies. Stability away from Γ wasn't calculated. Intensities are areas, averaged over directions and for a mole of the formula as it's written. A relative one has the largest as 100, and is null where symmetry forbids the line. Brackets give the direction of the field that is absorbed. Only the main shares of the kinetic energy are given.", "The remaining notes are on the crystal's structure and ground state.", "In a compound of low-spin Fe, Co or Ni without moments, the gap in r²SCAN+U+rVV10 can be too wide as well as too narrow."], "structure": {"cell": {"a": 2.769, "c": 13.164}, "sites": [["Ni", "3a", 0, 0, 0], ["O", "6c", 0, 0, 0.2616]], "relaxed_in": "r²SCAN+U+rVV10 (U = 2.4 eV on Ni)", "starting_structure": "a calculated one from the Alexandria database"}, "values": {"infrared_active_lines": 2, "strongest_line_cm-1": 602, "its_intensity_km_per_mol": 1776, "total_intensity_km_per_mol": 1791, "highest_polar_longitudinal_frequency_cm-1": 699, "lines": [{"frequency_cm-1": 544, "symmetry": "Eg", "relative_intensity": null, "raman_active": true, "kinetic_energy": "O 100%"}, {"frequency_cm-1": 602, "symmetry": "Eu (⊥ c)", "relative_intensity": 100, "raman_active": false, "kinetic_energy": "O 65%, Ni 35%", "motion": "stretches Ni–O"}, {"frequency_cm-1": 605, "symmetry": "A1g", "relative_intensity": null, "raman_active": true, "kinetic_energy": "O 100%"}, {"frequency_cm-1": 693, "symmetry": "A2u (∥ c)", "relative_intensity": 0, "raman_active": false, "kinetic_energy": "O 65%, Ni 35%"}]}, "ground_state": {"method": "r²SCAN+U+rVV10", "program": "dft", "energy_above_hull_meV_per_atom": 156, "magnetic_order": "none"}, "notes_on_the_results": {"notes": ["The Born charges, as means over directions and each element's atoms, are 3.08 for Ni and −1.54 for O. A line's dipole needn't follow from the mean Born charges, since their principal values run from 0.56 to 4.34 for Ni and from −2.17 to −0.28 for O."]}, "run_times": {"this_property": ["r²SCAN+U+rVV10 finite-difference Γ-point phonons with their ground state (3 atoms, 500 k-points): 18 s on 4 vCPUs (AMD EPYC).", "r²SCAN+U DFPT permittivity and Born charges with their ground state (3 atoms, 500 k-points, 600-point k-mesh for the field's response in a reduced basis, 2,048-point k-mesh for the sum of the electric susceptibility): 51 s on 4 vCPUs (AMD EPYC).", "Together these used 4.6 vCPU-minutes."]}}